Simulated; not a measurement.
{"formula": "Na2CdCl4", "space_group": "Pbam", "property": "infrared spectrum", "method": {"name": "r²SCAN, from the harmonic vibrations at Γ and the Born charges", "program": "dft", "known_error": "In our tests of r²SCAN on 200 measured infrared and Raman lines of 41 crystals, half of the frequencies were within 1.6% and nine in ten within 7%, soft ones worst, but no intensity was compared with a measurement."}, "notes": ["By symmetry, the optical modes are 6Ag + 6B1g + 3B2g + 3B3g, seen in Raman spectra alone; 3B1u + 7B2u + 7B3u, seen in infrared spectra alone; and 4Au, seen in neither.", "Only a few kinds of bond are examined in naming a mode's motion, so it may also stretch others.", "The lines are at their harmonic, transverse frequencies. Stability away from Γ wasn't calculated. Intensities are areas, averaged over directions and for a mole of the formula as it's written. A relative one has the largest as 100, and is null where symmetry forbids the line. Brackets give the direction of the field that is absorbed. Only the main shares of the kinetic energy are given.", "The remaining notes are on the crystal's structure and ground state.", "The gap of a halide in r²SCAN is typically 25 to 35% too narrow, by our tests."], "caution": "The crystal's structure or ground state is in some doubt; see the notes after the results.", "structure": {"cell": {"a": 7.002, "b": 11.986, "c": 3.928}, "sites": [["Na", "4g", 0.0877, 0.3178, 0], ["Cd", "2b", 0, 0, 0.5], ["Cl", "4g", 0.2478, 0.0434, 0], ["Cl", "4h", 0.1254, 0.7964, 0.5]], "relaxed_in": "r²SCAN", "starting_structure": "a calculated one from the Materials Project"}, "values": {"infrared_active_lines": 17, "strongest_line_cm-1": 157, "its_intensity_km_per_mol": 296, "total_intensity_km_per_mol": 925, "highest_polar_longitudinal_frequency_cm-1": 257, "lines": [{"frequency_cm-1": 45, "symmetry": "Au", "relative_intensity": null, "raman_active": false, "kinetic_energy": "Cd 73%, Cl 27%"}, {"frequency_cm-1": 46, "symmetry": "B2u (∥ b)", "relative_intensity": 3, "raman_active": false, "kinetic_energy": "Cd 53%, Cl 40%"}, {"frequency_cm-1": 56, "symmetry": "Ag", "relative_intensity": null, "raman_active": true, "kinetic_energy": "Cl 73%, Na 27%"}, {"frequency_cm-1": 65, "symmetry": "B2g", "relative_intensity": null, "raman_active": true, "kinetic_energy": "Cl 52%, Na 48%"}, {"frequency_cm-1": 67, "symmetry": "B3u (∥ a)", "relative_intensity": 1, "raman_active": false, "kinetic_energy": "Cd 63%, Cl 36%"}, {"frequency_cm-1": 70, "symmetry": "B1u (∥ c)", "relative_intensity": 1, "raman_active": false, "kinetic_energy": "Cd 40%, Cl 31%, Na 28%"}, {"frequency_cm-1": 74, "symmetry": "B3u (∥ a)", "relative_intensity": 3, "raman_active": false, "kinetic_energy": "Na 60%, Cl 30%"}, {"frequency_cm-1": 93, "symmetry": "B1g", "relative_intensity": null, "raman_active": true, "kinetic_energy": "Cl 73%, Na 27%"}, {"frequency_cm-1": 100, "symmetry": "B2u (∥ b)", "relative_intensity": 20, "raman_active": false, "kinetic_energy": "Na 72%, Cd 20%"}, {"frequency_cm-1": 105, "symmetry": "Ag", "relative_intensity": null, "raman_active": true, "kinetic_energy": "Na 50%, Cl 50%"}, {"frequency_cm-1": 108, "symmetry": "B3u (∥ a)", "relative_intensity": 0, "raman_active": false, "kinetic_energy": "Cl 49%, Na 34%, Cd 16%"}, {"frequency_cm-1": 111, "symmetry": "B3g", "relative_intensity": null, "raman_active": true, "kinetic_energy": "Cl 100%", "motion": "stretches Cd–Cl"}, {"frequency_cm-1": 117, "symmetry": "Ag", "relative_intensity": null, "raman_active": true, "kinetic_energy": "Na 70%, Cl 30%"}, {"frequency_cm-1": 119, "symmetry": "B2g", "relative_intensity": null, "raman_active": true, "kinetic_energy": "Cl 100%", "motion": "stretches Cd–Cl"}, {"frequency_cm-1": 119, "symmetry": "B2u (∥ b)", "relative_intensity": 34, "raman_active": false, "kinetic_energy": "Cl 60%, Cd 30%"}, {"frequency_cm-1": 120, "symmetry": "Au", "relative_intensity": null, "raman_active": false, "kinetic_energy": "Cl 93%"}, {"frequency_cm-1": 123, "symmetry": "B1g", "relative_intensity": null, "raman_active": true, "kinetic_energy": "Cl 51%, Na 49%"}, {"frequency_cm-1": 129, "symmetry": "B3g", "relative_intensity": null, "raman_active": true, "kinetic_energy": "Cl 85%"}, {"frequency_cm-1": 132, "symmetry": "Au", "relative_intensity": null, "raman_active": false, "kinetic_energy": "Na 99%"}, {"frequency_cm-1": 132, "symmetry": "B3g", "relative_intensity": null, "raman_active": true, "kinetic_energy": "Na 85%, Cl 15%"}, {"frequency_cm-1": 148, "symmetry": "B3u (∥ a)", "relative_intensity": 10, "raman_active": false, "kinetic_energy": "Cl 59%, Cd 26%, Na 15%"}, {"frequency_cm-1": 157, "symmetry": "B1u (∥ c)", "relative_intensity": 100, "raman_active": false, "kinetic_energy": "Cl 56%, Na 26%, Cd 18%", "motion": "stretches Cd–Cl"}, {"frequency_cm-1": 161, "symmetry": "Ag", "relative_intensity": null, "raman_active": true, "kinetic_energy": "Cl 86%", "motion": "stretches Cd–Cl"}, {"frequency_cm-1": 165, "symmetry": "B2u (∥ b)", "relative_intensity": 23, "raman_active": false, "kinetic_energy": "Cl 64%, Cd 25%", "motion": "stretches Cd–Cl"}, {"frequency_cm-1": 165, "symmetry": "Au", "relative_intensity": null, "raman_active": false, "kinetic_energy": "Cl 80%, Cd 19%", "motion": "stretches Cd–Cl"}, {"frequency_cm-1": 167, "symmetry": "B3u (∥ a)", "relative_intensity": 78, "raman_active": false, "kinetic_energy": "Na 57%, Cl 41%"}, {"frequency_cm-1": 173, "symmetry": "B2g", "relative_intensity": null, "raman_active": true, "kinetic_energy": "Na 52%, Cl 48%"}, {"frequency_cm-1": 176, "symmetry": "Ag", "relative_intensity": null, "raman_active": true, "kinetic_energy": "Cl 62%, Na 38%"}, {"frequency_cm-1": 179, "symmetry": "B1g", "relative_intensity": null, "raman_active": true, "kinetic_energy": "Na 92%"}, {"frequency_cm-1": 180, "symmetry": "B1u (∥ c)", "relative_intensity": 5, "raman_active": false, "kinetic_energy": "Cl 65%, Na 30%"}, {"frequency_cm-1": 180, "symmetry": "B2u (∥ b)", "relative_intensity": 0, "raman_active": false, "kinetic_energy": "Cl 91%"}, {"frequency_cm-1": 182, "symmetry": "B1g", "relative_intensity": null, "raman_active": true, "kinetic_energy": "Cl 93%"}, {"frequency_cm-1": 190, "symmetry": "B3u (∥ a)", "relative_intensity": 9, "raman_active": false, "kinetic_energy": "Cl 67%, Cd 17%, Na 15%", "motion": "stretches Cd–Cl"}, {"frequency_cm-1": 195, "symmetry": "B2u (∥ b)", "relative_intensity": 10, "raman_active": false, "kinetic_energy": "Na 77%, Cl 17%"}, {"frequency_cm-1": 206, "symmetry": "B1g", "relative_intensity": null, "raman_active": true, "kinetic_energy": "Cl 88%", "motion": "stretches Cd–Cl"}, {"frequency_cm-1": 231, "symmetry": "B2u (∥ b)", "relative_intensity": 14, "raman_active": false, "kinetic_energy": "Cl 72%, Cd 22%", "motion": "stretches Cd–Cl"}, {"frequency_cm-1": 236, "symmetry": "Ag", "relative_intensity": null, "raman_active": true, "kinetic_energy": "Cl 99%", "motion": "stretches Cd–Cl"}, {"frequency_cm-1": 236, "symmetry": "B3u (∥ a)", "relative_intensity": 0, "raman_active": false, "kinetic_energy": "Cl 70%, Cd 28%", "motion": "stretches Cd–Cl"}, {"frequency_cm-1": 238, "symmetry": "B1g", "relative_intensity": null, "raman_active": true, "kinetic_energy": "Cl 87%", "motion": "stretches Cd–Cl"}]}, "ground_state": {"method": "r²SCAN", "program": "dft", "energy_above_hull_meV_per_atom": 5, "magnetic_order": "none"}, "notes_on_the_results": {"notes": ["The Born charges, as means over directions and each element's atoms, are 1.15 for Na, 2.28 for Cd and −1.15 for Cl.", "The remaining notes are on the crystal's structure and ground state.", "Learned potentials relaxed some other structures of this formula and put them higher, and DFT didn't calculate them, so one may still be lower."]}, "run_times": {"this_property": ["r²SCAN DFPT Γ-point phonons, permittivity and Born charges with their ground state (14 atoms, 30 k-points, further k-points of its own for the field's response): 61 s on 16 vCPUs (Intel Xeon)."]}}